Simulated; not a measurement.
{"formula": "CaSO4", "space_group": "Pmn2_1", "property": "orbital make-up of the electronic states", "method": {"name": "r²SCAN, with Löwdin's projections of the states", "program": "our DFT code", "known_error": "In our tests on 61 crystals, our DFT code and VASP agreed within 0.05 eV on a centre and 1 point on a share nine times in ten, but another choice of orbitals often changes a share by 10 to 60% of itself, and typically moves a centre by 0.1 eV, or by 0.3 for an early metal's d and 0.7 for a metal's p."}, "notes": ["Our DFT code projects the states on free atoms' orbitals, made orthogonal by Löwdin's method, and our own script averages over energy, so counts and shares are approximate.", "A shell's centre is the mean energy of the middle 80% of its filled states, over all its element's atoms, and its marks are the means around their 10% and 90% points. Its count includes its share of the bonds, so a formally empty shell has one too.", "What a shell has below the lowest energy that is counted, as in the 2s bands of N, O and F, is left out, so its count can be short.", "Energies are from the valence-band top, and states are counted down to −12 eV. A shell may have gaps between its marks, so its centre is a mean and needn't be a level. Weight in a distant band can pull a mark far out, and the centre too.", "The shares of the highest filled and the lowest empty state are means over any states that are degenerate with them. Those within 0.3 eV can differ, since a flatter band nearby can outweigh that state.", "The empty d shell of Ca is projected on for the shares, and not for the counts.", "The d shell of Ca is wide enough to take in part of the neighbours' states, so its weight in the filled states can be too high.", "The remaining notes are on the crystal's structure and ground state.", "The gap in r²SCAN is typically 20 to 30% too narrow, by our tests."], "caution": "Some of these results are doubtful; see the notes after them.", "structure": {"cell": {"a": 6.894, "b": 4.741, "c": 4.696}, "sites": [["Ca", "2a", 0, 0.1476, 0], ["S", "2a", 0, 0.6612, 0.5044], ["O", "2a", 0, 0.3568, 0.4405], ["O", "2a", 0, 0.6868, 0.8191], ["O", "4b", 0.1722, 0.8024, 0.3809]], "relaxed_in": "r²SCAN", "starting_structure": "a calculated one from the Open Quantum Materials Database"}, "values": {"filled_shells": {"S 3p": {"electrons_per_atom": 1.2, "centre_eV": -6.08, "lower_mark_eV": -6.4, "upper_mark_eV": -4.3}, "O 2p": {"electrons_per_atom": 5.0, "centre_eV": -2.78, "lower_mark_eV": -6.5, "upper_mark_eV": -0.5}}, "shares_within_0.3_eV_of_the_valence_band_top_percent": {"O 2p": 99, "Ca 3d": 1, "the rest": 1}, "shares_within_0.3_eV_of_the_conduction_band_bottom_percent": {"O 2p": 4, "the rest": 95}, "shares_of_the_highest_filled_state_percent": {"O 2p": 99, "the rest": 1}, "shares_of_the_lowest_empty_state_percent": {"O 2p": 3, "the rest": 97}}, "ground_state": {"method": "r²SCAN", "program": "our DFT code", "energy_above_hull_meV_per_atom": 31, "magnetic_order": "none"}, "notes_on_the_results": {"notes": ["The rest of the states lies in shells that aren't named, such as most elements' outer s, or in no orbital, as between the atoms. At the conduction-band bottom it is so large that the named shells are a poor description. Most metals' empty p shells aren't projected on, so their neighbours' counts and shares take in part of that weight.", "The remaining notes are on the crystal's structure and ground state.", "The crystal lies 31 meV per atom above another structure of this formula, a measured one (COD 9017811) in space group Cmcm."]}, "run_times": {"this_property": ["Our DFT code, r²SCAN single point with density of states, 2 runs (12 atoms, 144 k-points, 1,152-point k-mesh for the density of states): 23 to 32 s each on 16 vCPUs.", "Of these, the runs added for the analysis of the shells (methods run: r²SCAN) used 8.5 vCPU-minutes.", "Of these, the runs added for the analysis of the band edges (methods run: r²SCAN) used 6.1 vCPU-minutes.", "A calculation may also rest on runs that weren't added for it."]}}